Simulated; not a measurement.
{"film": "TiSi2", "face": "C54-TiSi₂(131)", "precursor": "Ti(N(CH3)2)2Cl2", "co_reactants": ["SiHCl3", "H2"], "about": "A calculated cycle of thermal atomic layer deposition (ALD), in growth on one face of the film itself, so it says nothing of nucleation on another material. Its values are calculated, and use a measurement only where they say so. The precursor and the process may never have been tried, and volatility wasn't calculated. * marks an adsorbed species, (g) a gas and (s) a solid. Formulas show which atoms are joined, and no multiple bonds.", "caveat": "In rev-vdW-DF2's tests of this slab with Cl, CO and an adatom, a finer k-mesh than the energies' moved an energy of adsorption by up to 0.01 eV (0.8%), a wider cell (where the site was the same) by 0.008 eV (0.5%), and more held layers by 0.01 eV (0.7%), where the percentages are of those energies' mean size. By rev-vdW-DF2's static energies this ending would take up more Si even at the film's Si-poor limit, so a lone fragment here binds to a face that would probably be partly covered. The film is taken to be this form of the crystal, though it may grow in another, or be amorphous.", "series": ["Thermal ALD on C54-TiSi₂(131) with SiHCl3 and then H2, in which the metal's precursor changes", "Thermal ALD on C54-TiSi₂(131) from Ti(N(CH3)2)2Cl2, in which the co-reactant changes", "Thermal ALD from Ti(N(CH3)2)2Cl2 and SiHCl3 and then H2, in which the film or its face changes"], "conditions": "Ti(N(CH3)2)2Cl2 at 10 Pa for 2 s, then SiHCl3 at 100 Pa for 10 s, then H2 at 100 Pa for 10 s, each followed by 5 s in vacuum.", "method": {"slab": "The slab was cut from the crystal at rev-vdW-DF2's lattice (a = 4.805, b = 8.267, c = 8.541 Å), and is 7.5 Å thick, with its lowest 50% of atoms held and Si and Ti outermost. In rev-vdW-DF2 its surface energy is 10% above that of the lowest face that was tried, (111), at chemical potentials midway between those of the film's equilibria with its two neighbouring solids.", "dft": "Plane-wave PAW DFT in our DFT code. Each adsorbed fragment and each step was calculated alone on a slab about 11 to 14 Å wide. Learned potentials proposed poses and paths, and rev-vdW-DF2 gave the structures and the adsorbates' harmonic vibrations. r²SCAN+rVV10, optB88-vdW and RPBE are single points on those. optB88-vdW is close kin to rev-vdW-DF2, so their agreement shows little. RPBE has no dispersion, and can leave a molecule unbound on those structures, which acts as a false barrier to its landing, so its kinetics means little for bulky precursors.", "network": "The steps were listed by rule: the loss of each ligand, the scissions of small fragments, chosen transfers of H and of ligands, and the ways to volatile products. A step outside that list may be faster. A metal complex or silane that any of our cycles doses is taken only in the pose in which it lands, even where a step makes it on the face. Some have a form that is lower by 0.2 to about 2 eV, so such a step can be far too slow. A larger ligand breaks down only by the one or two routes that a rough search with the learned potential PET-MAD found easiest, and takes H in one order. That choice matters: for one Ru precursor, adding other cycles' carbon fragments cut the growth 7 to 600 times, and the precursor's own deposition thousands of times.", "rates": "Harmonic transition-state theory, on the adsorbates' own modes less a saddle's lowest, with those under 50 cm⁻¹ raised to that, and ideal gases with their full entropy. There's no tunnelling, and equivalent paths count once. Diffusion and a molecule's landing in its adsorbed state are assumed to have no barrier. An atom joins or leaves a solid, with no barrier, as a bare adatom. On a flat face a lone one usually lies well above the solid, so the last ligand may leave more easily at a real step or island. A metal atom can also do so with one of the face's O, as at a kink, and in a further run with one halogen. Either can give etching, which may or may not be real. Where DFT's layers of a compound film's own elements, or of Al or Zn, gather into islands, atoms also pass straight between those and the solids, which can speed etching as well as growth, though a step's values are a lone adatom's. Other atoms first have to leave theirs.", "simulation": "Our own mean-field rate equations, with 15 sites a nm² and nothing fitted to measurements, ran from the clean face for up to 100 cycles. Residues can go on building up for thousands, so even a growth that isn't marked as still changing may later fall, or stop. By-products never return, one with a metal, Si or B but no C or H leaves no faster than its vapour pressure in that functional allows (where it isn't also a reactant, and the calculated solids and 100 Pa of O2 can make it up; RPBE's is often many powers of ten above the others', and can give false etching), and the face keeps its structure. In a cycle, residues stay on top and block the face, and a solid that their chemical potentials favour is only noted. The precursor was also run by itself, on the steps that all its cycles on this face share, and once more with its metal's carbides, nitrides, oxides and phosphides free to grow and one atomic layer of the film within reach. Any carbon of its own can also become graphite, with no barrier, in a third such run, and in no other. In those three its own O, and its N except on a nitride, are crowded as its other fragments are. No other solid has a surface of its own, so the model can miss the growth of an oxide that ends a real window. The cycles ended sooner only where they repeated exactly, or were very slow to integrate. Any others are marked as still changing if their deposit varied by over 5% plus 0.005 atoms a nm² in the last 30, unless they swing. A swing's mean can depend on the time steps. The metal and each calculated compound of the film's two elements can grow, with no barrier to nucleation or to mixing, though a bare metal atom reaches a compound only through its pure solid, and one atomic layer of the earlier film can react in each cycle, or in the whole of a reactant's run by itself. Many windows rest on that depth. Si or B that nothing takes up stays adsorbed, so its dose limits itself by assumption. Bare foreign adatoms that are under 1e-20 a site name no solid, unless the face also holds islands of them, or bare carbon chains.", "crowding": "A fragment's binding weakens as in DFT's layers of it, or of one with the same two or more atoms other than H, and steeply beyond the densest, which a small cell can make too sharp for a large ligand. Any other, and NH3, is raised by the layer's spreading pressure times its van der Waals footprint, and if it's volatile by at most its binding. Any attraction in DFT's layers is left out, unless single atoms gather into islands. A gas with a calculated vapour pressure counts as volatile above 1e-4 Pa, a sharp switch that can itself start or stop the growth. Only this cycle's own layers lend their curves, so another cycle on this face may crowd the same fragment differently. A molecule that may lie on top of the layer takes almost no room, so one that evaporates slowly can pile up past a layer. A metal complex's saddle is raised as its reactants are, and any other by the mean of its two sides. There are no hydrogen bonds between unlike species, so NH3 and H2O are hindered too much. In 5678 of our rev-vdW-DF2 calculations of a fragment or a saddle in a layer of another, made after this rule was chosen, the mean rise was 0.52 eV, and 0.80 eV by this rule, whose mean error was 0.50 eV (77% of the rises' mean size). 40% of those layers were of O, CO, Cl or F, and 75% on pure metals. A full layer can jam, since a step's products need their whole size in it, which can give a false lack of growth. Growth can be very sensitive to those sizes: making one residue 7% smaller cut one cycle's a hundredfold, and giving fragments that differ only in H their own sizes, in place of one, moved some onsets by over 200 K, in several functionals alike. The model also assumes that H crowds only H, that bare metal atoms crowd only each other, that a co-reactant's own O, N, halogen, Si, B, Al or Zn species crowd only each other (but for O beside a halide or oxide precursor), and that all the rest crowd each other. In DFT's layers those groups do crowd each other. The assumption stands in for a real layer's defects and for reactions on top of it, so the groups' amounts can add up to more than a real face holds. One further run has a single group. Where a layer was calculated in two cells, and its lone fragment binds more strongly in the wider one than in the narrower, that gain is left out, as is any smaller repulsion."}, "checks_against_measurements": ["This model missed our pass mark against published processes (70% of each outcome right, and temperatures within 50 K, better than guessing their median and 75% in order). So did an earlier version, whose cases guided its changes. It ran at its own doses, on flat faces, and is fitted to no case, but wasn't built blind to any. Growth counted, self-limited or not, at any temperature that the paper tried, unless one foreign solid stayed favoured. The figures are rev-vdW-DF2's. Its new cases are too few for a pass. Of 6 processes that grew the metal, it grew it in 3, but all of those are just old cases with one more dose. In 6 that grew an oxide or a nitride, it grew no metal, but nothing else either. For 7 precursors, its temperatures of decomposition were a mean 219 K from the published ones (42% of the absolute temperature; +162 K with its sign), or 120 K (23%; +40 K) if their carbon can become graphite, against 85 K for guessing their median. Many of the published ones are only upper bounds, and one is disputed. On the old cases, which are no test of the changes, it grew the metal in 19 of the 24 that did (RPBE in 4, and rev-vdW-DF2 in 2 if every adsorbate crowds every other), and wrongly in 3 of the 11 that didn't. It was off by 78 K (16%; +58 K) in 18 lowest reported temperatures of growth, against 47 K for guessing, and by 267 K (50%; +255 K) in 8 of decomposition, or 126 K (24%; +37 K) with graphite, against 86 K. Temperatures outside 50 to 650 °C count as those ends, and without graphite 9 of the 15 precursors didn't decompose below 650 °C. Most of the processes that grew the metal burn the ligands of Ru, Rh or Ir, and none confirms the model's growth from a chloride, or of a silicide or an aluminide.", "The model also missed our pass mark on published processes for Co, Cu, Ni, Pt, W and four nitrides, with no silicide or aluminide among them. They were listed beforehand, but the model was then changed after runs on closely related cycles, and a few weren't calculated. In rev-vdW-DF2 it grew the metal in 13 of 15 that did (7 if every adsorbate crowds every other, and 4 in RPBE), though two of those were only a Cu precursor's own decomposition. The count stayed at 13 until more of nitrogen's steps were added, which made it 14, but that came after these results had been seen, so the gain is no test. It grew the metal in just 2 of 12 more that had been set aside as poorer tests. It grew a conducting nitride in 2 of 10 that did, and only from 450 °C. Of 28 that gave an oxide, another nitride or nothing, it wrongly grew the conductor in 11 (4 with that crowding), and nothing in 14. With O₂ or O₃ as the only co-reactant, all 12 processes of Co, Cu, Ni and W really gave oxides, but it gave the metal in 7. It was off by a mean 122 K (23% of the absolute temperature; +89 K with its sign) in 11 lowest reported temperatures of growth, most of all on the nitrides, against 79 K for guessing their median. In 11 temperatures of decomposition, many only bounds and none on Cu or Ni, it was off by 264 K (51%; +264 K), or 135 K (26%; +84 K) with graphite, against 66 K. Those figures count as 650 °C the 2 that didn't grow below that, and the 7 that didn't decompose (1 with graphite).", "Against the tabulated enthalpies of 26 whole reactions of 12 precursors (halides, carbonyls and RuO₄), for each molecule of precursor, the mean absolute error was 1.57 eV (47% of the mean size) in rev-vdW-DF2, 1.59 (47%) in r²SCAN+rVV10, 1.94 (57%) in optB88-vdW and 1.76 (52%) in RPBE. Every one was too far uphill in every method, so the methods' spread doesn't show this error. VASP repeated three of them in all but RPBE, and was a further 0.05 to 0.36 eV uphill (2% to 13% of the error). In rev-vdW-DF2, 93 differences between them of over 0.3 eV (5.1 on average) were 15% off, and 95% had the right sign. So rev-vdW-DF2 missed our pass mark (0.5 eV and 15%). For 3 that burn two precursors' ligands, the mean absolute error was 5.53 eV (8.9% of the mean size) in rev-vdW-DF2, 4.46 (7.1%) in r²SCAN+rVV10, 5.67 (9.1%) in optB88-vdW and 4.88 (7.8%) in RPBE. So rev-vdW-DF2 missed our pass mark (the same).", "Against 15 barriers of small molecules on Ru, Rh, Ir and NiAl, derived from measurements (three are those of functionals that match molecular beams, one of them RPBE), the mean absolute error was 0.41 eV (46% of the mean size) in rev-vdW-DF2, 0.50 (55%) in r²SCAN+rVV10, 0.35 (39%) in optB88-vdW and 0.16 (18%) in RPBE. On average rev-vdW-DF2 put the 7 from the gas 0.56 eV (77%) too low, the 5 splittings on the surface 0.29 eV (31%) too low and the 3 recombinations 0.28 eV (22%) too high. In rev-vdW-DF2, 29 differences between them of over 0.2 eV (0.87 on average) were 58% off, and 86% had the right sign. So rev-vdW-DF2 missed our pass mark (0.2 eV and 25%, with differences under 50% off and 85% right in sign). RPBE met it. Trends between faces are barely tested. No measured case had a halogen, a precursor or a large ligand, or was on Mo or a silicide.", "Against 9 binding energies of H, O and small molecules on Ru, Rh and Ir, derived from measurements, the mean absolute error was 0.33 eV (29% of the mean size) in rev-vdW-DF2, 0.49 (43%) in r²SCAN+rVV10, 0.33 (29%) in optB88-vdW and 0.29 (25%) in RPBE. In rev-vdW-DF2, all of them were too strong. RPBE's error is mostly that of NH₃ and two alkanes, which it binds too weakly or not at all. In rev-vdW-DF2, 7 differences between them of over 0.2 eV (0.61 on average) were 25% off, and 100% had the right sign. So rev-vdW-DF2 missed our pass mark (0.2 eV and 25%, with differences under 50% off and 85% right in sign). Trends between faces are barely tested. No measured case had a halogen, a precursor or a large ligand, or was on Mo or a compound."], "this_network": {"fragments": 80, "steps": {"with a saddle": 124, "with no saddle on their lowest proposed path": 3, "with an estimated top": 3, "dropped, since a fragment of theirs falls apart by itself": 3, "left out for want of a value": 1}, "layers": 18, "left_out": ["SiCl* + H* → HCl* + Si*"]}, "how_steps_are_given": "Each functional's list is the reaction energy and the barrier (electronic, in eV), and log10 of the rate constant per second at 200, 300 and 400 °C. All are for the bare face, and count from reactants that lie apart, so crowding changes them. A rate is the constant times each reactant's coverage, and a landing's is for one site at its dose's pressure. The bonds and the prefactor are rev-vdW-DF2's, and the prefactor goes with the electronic barrier at 300 °C. The lists of fastest steps rank only scissions, chosen transfers and desorption, and not additions or most other reverse steps, which may be faster.", "cycle": {"simulation": "rev-vdW-DF2's at 400 °C", "outcome": "etching, with solid TiN favoured", "route": "A closed route for one unit of film, which doesn't run at any useful rate. It's pieced together from the commonest steps in any of that simulation's cycles, with a preference for taking up a co-reactant and for ordinary by-products.", "net": {"reaction": "Ti(N(CH3)2)2Cl2(g) + 2 SiHCl3(g) + 2 H2(g) → TiSi2(s) + 2 CH3NCH2(g) + 8 HCl(g)", "electronic energy, and free energy at 200, 300 and 400 °C with each gas at 1 bar, in eV": {"rev-vdW-DF2": [8.93, 5.28, 4.6, 3.92], "r²SCAN+rVV10": [9.71, 6.05, 5.37, 4.69], "optB88-vdW": [9.66, 6.01, 5.33, 4.64], "RPBE": [8.31, 4.66, 3.98, 3.3]}, "agreement": "The functionals agree on the sign at 300 °C, where they differ by up to 1.39 eV, or 29% of its mean size.", "by_other_methods": {"about": "Enthalpy at 298 K, partly from measurement. The gases and the solid's free atoms are in each method, in Gaussians, with rev-vdW-DF2's vibrations. The atoms condense by their elements' measured enthalpies of sublimation (CRC Handbook, 2000), and a compound forms from its elements in rev-vdW-DF2. It has no spin–orbit coupling, whose lowering of a heavy atom would put deposition further downhill. No rate or simulation uses it. Against the tabulated enthalpies of 12 reductions of gaseous halides and oxides by H₂, the mean absolute error was 0.46 eV (20% of the mean size) in ωB97M-V, 0.55 (23%) in ωB97M(2) and 0.35 (15%) in CCSD(T). So ωB97M-V missed our pass mark (0.5 eV and 15%). On the 26 reactions by which the slabs' methods were checked, the mean absolute error was 0.72 eV (21% of the mean size) in ωB97M-V, 0.85 (25%) in ωB97M(2) and 0.32 (9.4%) in CCSD(T). On the 3 that burn ligands, the mean absolute error was 1.68 eV (2.7% of the mean size) in ωB97M-V, 1.68 (2.7%) in ωB97M(2) and 0.32 (2.1%) in CCSD(T) (on the 1 that gave a value). No scored case had Rh or Ir.", "enthalpy_at_25_°C_eV": {"CCSD(T)": 8.16, "ωB97M-V": 7.9, "ωB97M(2)": 8.2}}}, "doses": [{"dose": "Ti(N(CH3)2)2Cl2", "sum": "Ti(N(CH3)2)2Cl2(g) + 2/3 Si* → 1/3 TiSi2(s) + 2/3 TiCl3* + 2 CH3NCH2(g) + H2(g)", "steps": [{"step": "Ti(N(CH3)2)2Cl2(g) → Ti(N(CH3)2)2Cl2*", "rev-vdW-DF2": [-3.3, 0.0, 3.7, 3.7, 3.7], "r²SCAN+rVV10": [-3.55, 0.0, 3.7, 3.7, 3.7], "optB88-vdW": [-3.34, 0.0, 3.7, 3.7, 3.7], "RPBE": [-0.91, 0.0, 3.7, 2.7, 1.7]}, {"step": "Ti(N(CH3)2)2Cl2* → Ti(N(CH3)2)2Cl* + Cl*", "times": "1/3", "rev-vdW-DF2": [-0.9, 0.52, 7.9, 8.9, 9.6], "r²SCAN+rVV10": [-0.91, 0.64, 6.6, 7.8, 8.7], "optB88-vdW": [-0.98, 0.49, 8.2, 9.1, 9.7], "RPBE": [-1.3, 0.33, 10.0, 10.6, 11.0], "bonds_at_the_saddle": "Ti–Cl 2.82 Å", "log10_prefactor": 13.4}, {"step": "Ti(N(CH3)2)2Cl2* → Ti(N(CH3)2)Cl2* + N(CH3)2*", "times": "2/3", "rev-vdW-DF2": [-0.84, 0.45, 8.0, 8.8, 9.4], "r²SCAN+rVV10": [-0.79, 0.48, 7.7, 8.6, 9.2], "optB88-vdW": [-0.86, 0.45, 8.0, 8.8, 9.4], "RPBE": [-1.3, 0.45, 8.0, 8.8, 9.4], "bonds_at_the_saddle": "Ti–N 2.80 Å", "log10_prefactor": 12.8}, {"step": "Ti(N(CH3)2)2Cl* → Ti(N(CH3)2)2* + Cl*", "times": "1/3", "rev-vdW-DF2": [0.02, 0.93, 4.1, 5.8, 6.9], "r²SCAN+rVV10": [0.1, 1.02, 3.1, 5.0, 6.3], "optB88-vdW": [0.06, 0.95, 3.9, 5.6, 6.8], "RPBE": [-0.01, 0.75, 6.0, 7.4, 8.3], "bonds_at_the_saddle": "Ti–Cl 3.86 Å", "log10_prefactor": 13.9}, {"step": "Ti(N(CH3)2)2* → Ti(CH3NCH2)(N(CH3)2)* + H*", "times": "1/3", "rev-vdW-DF2": [0.17, 0.48, 8.2, 8.8, 9.3], "r²SCAN+rVV10": [0.2, 0.53, 7.6, 8.3, 8.9], "optB88-vdW": [0.17, 0.55, 7.4, 8.2, 8.8], "RPBE": [0.21, 0.66, 6.2, 7.2, 7.9], "bonds_at_the_saddle": "C–H 1.77 Å", "log10_prefactor": 13.0}, {"step": "Ti(CH3NCH2)(N(CH3)2)* → Ti(N(CH3)2)* + CH3NCH2*", "times": "1/3", "rev-vdW-DF2": [0.89, 1.59, -4.1, -1.2, 0.8], "r²SCAN+rVV10": [0.96, 1.82, -6.5, -3.2, -0.9], "optB88-vdW": [0.96, 1.65, -4.8, -1.8, 0.3], "RPBE": [1.04, 1.82, -6.5, -3.2, -0.9], "bonds_at_the_saddle": "Ti–N 2.77 Å", "log10_prefactor": 12.8}, {"step": "Ti(N(CH3)2)Cl2* → TiCl2* + N(CH3)2*", "times": "2/3", "rev-vdW-DF2": [0.22, 1.15, -0.6, 1.6, 3.1], "r²SCAN+rVV10": [0.33, 1.26, -1.8, 0.6, 2.2], "optB88-vdW": [0.21, 1.14, -0.5, 1.6, 3.1], "RPBE": [0.06, 1.25, -1.6, 0.7, 2.3], "bonds_at_the_saddle": "Ti–N 2.90 Å", "log10_prefactor": 11.6}, {"step": "Ti(N(CH3)2)* → Ti(CH3NCH2)* + H*", "times": "1/3", "rev-vdW-DF2": [0.27, 0.58, 7.7, 8.6, 9.2], "r²SCAN+rVV10": [0.29, 0.6, 7.5, 8.4, 9.0], "optB88-vdW": [0.28, 0.64, 7.1, 8.0, 8.7], "RPBE": [0.26, 0.63, 7.2, 8.1, 8.8], "bonds_at_the_saddle": "C–H 1.53 Å", "log10_prefactor": 13.7}, {"step": "Ti(CH3NCH2)* → Ti* + CH3NCH2*", "times": "1/3", "note": "Its lowest proposed path had no saddle. Any further barrier is the height of a pose on that path over the lowest one.", "rev-vdW-DF2": [0.35, 0.7, 5.8, 7.1, 8.1], "r²SCAN+rVV10": [0.35, 0.72, 5.6, 7.0, 8.0], "optB88-vdW": [0.38, 0.69, 5.8, 7.2, 8.2], "RPBE": [0.56, 0.78, 5.0, 6.5, 7.5], "log10_prefactor": 13.3}, {"step": "N(CH3)2* → CH3NCH2* + H*", "times": "4/3", "rev-vdW-DF2": [-0.03, 1.08, 1.3, 3.1, 4.3], "r²SCAN+rVV10": [-0.08, 1.05, 1.7, 3.4, 4.6], "optB88-vdW": [0.04, 1.2, 0.1, 2.1, 3.4], "RPBE": [0.3, 1.47, -2.8, -0.4, 1.4], "bonds_at_the_saddle": "C–H 1.64 Å", "log10_prefactor": 12.6}, {"step": "CH3NCH2* → CH3NCH2(g)", "times": "2", "rev-vdW-DF2": [2.22, 2.22, -4.5, -0.5, 2.2], "r²SCAN+rVV10": [2.39, 2.39, -6.3, -2.0, 0.9], "optB88-vdW": [2.22, 2.22, -4.5, -0.5, 2.2], "RPBE": [1.25, 1.25, 5.9, 8.0, 9.5], "log10_prefactor": 19.0}, {"step": "TiCl2* + Cl* → TiCl3*", "times": "2/3", "rev-vdW-DF2": [0.17, 0.89, 2.9, 4.5, 5.7], "r²SCAN+rVV10": [0.11, 0.93, 2.4, 4.1, 5.4], "optB88-vdW": [0.17, 0.94, 2.3, 4.0, 5.3], "RPBE": [0.16, 1.04, 1.3, 3.2, 4.6], "bonds_at_the_saddle": "Ti–Cl 3.29 Å", "log10_prefactor": 12.3}, {"step": "2 H* → H2*", "rev-vdW-DF2": [0.09, 0.53, 7.7, 8.7, 9.4], "r²SCAN+rVV10": [0.08, 0.51, 8.0, 8.9, 9.5], "optB88-vdW": [0.07, 0.58, 7.2, 8.2, 9.0], "RPBE": [0.02, 0.5, 8.0, 8.9, 9.6], "bonds_at_the_saddle": "H–H 1.12 Å", "log10_prefactor": 13.3}, {"step": "H2* → H2(g)", "rev-vdW-DF2": [0.39, 0.39, 10.4, 10.9, 11.3], "r²SCAN+rVV10": [0.43, 0.43, 9.9, 10.5, 11.0], "optB88-vdW": [0.38, 0.38, 10.4, 11.0, 11.3], "RPBE": [0.17, 0.17, 12.7, 12.8, 12.9], "log10_prefactor": 14.3}, {"step": "Ti* → Ti(s)", "times": "1/3", "reaction_energy_eV": {"rev-vdW-DF2": -0.28, "r²SCAN+rVV10": -0.21, "optB88-vdW": -0.27, "RPBE": -0.27}}, {"step": "1/2 Ti(s) + Si* → 1/2 TiSi2(s)", "times": "2/3", "reaction_energy_eV": {"rev-vdW-DF2": -0.21, "r²SCAN+rVV10": -0.22, "optB88-vdW": -0.13, "RPBE": -0.18}}]}, {"dose": "SiHCl3", "sum": "2 SiHCl3(g) → 2 SiCl2* + 2 HCl(g)", "steps": [{"step": "SiHCl3(g) → SiHCl3*", "times": "2", "rev-vdW-DF2": [-0.97, 0.0, 4.8, 4.8, 4.8], "r²SCAN+rVV10": [-1.0, 0.0, 4.8, 4.8, 4.8], "optB88-vdW": [-1.03, 0.0, 4.8, 4.8, 4.8], "RPBE": [-0.01, 0.0, 1.1, 1.3, 1.4]}, {"step": "SiHCl3* → SiCl3* + H*", "times": "2", "note": "In DFT further bonds parted beyond its top.", "rev-vdW-DF2": [-1.33, 0.16, 12.4, 12.5, 12.6], "r²SCAN+rVV10": [-1.21, 0.27, 11.1, 11.5, 11.8], "optB88-vdW": [-1.24, 0.17, 12.2, 12.4, 12.5], "RPBE": [-1.06, 0.18, 12.1, 12.3, 12.4], "bonds_at_the_saddle": "Si–H 1.65 Å", "log10_prefactor": 13.9}, {"step": "SiCl3* → SiCl2* + Cl*", "times": "2", "rev-vdW-DF2": [-1.16, 0.05, 12.2, 12.3, 12.4], "r²SCAN+rVV10": [-1.36, 0.1, 11.7, 11.9, 12.1], "optB88-vdW": [-1.16, 0.04, 12.3, 12.4, 12.5], "RPBE": [-1.16, 0.07, 12.0, 12.2, 12.3], "bonds_at_the_saddle": "Si–Cl 2.76 Å", "log10_prefactor": 12.8}, {"step": "Cl* + H* → HCl(g)", "times": "2", "note": "No minimum was found for HCl*, whose pieces stand for it.", "rev-vdW-DF2": [2.25, 2.25, -8.7, -4.5, -1.7], "r²SCAN+rVV10": [2.33, 2.33, -9.5, -5.2, -2.3], "optB88-vdW": [2.33, 2.33, -9.5, -5.2, -2.2], "RPBE": [1.76, 1.76, -3.4, -0.2, 2.0], "log10_prefactor": 15.3}]}, {"dose": "H2", "sum": "2/3 TiCl3* + 2 SiCl2* + 3 H2(g) → 2/3 TiSi2(s) + 6 HCl(g) + 2/3 Si*", "steps": [{"step": "TiCl3* → TiCl2* + Cl*", "times": "2/3", "rev-vdW-DF2": [-0.17, 0.72, 4.7, 6.1, 7.0], "r²SCAN+rVV10": [-0.11, 0.82, 3.7, 5.2, 6.3], "optB88-vdW": [-0.17, 0.77, 4.2, 5.6, 6.6], "RPBE": [-0.16, 0.88, 3.0, 4.7, 5.8], "bonds_at_the_saddle": "Ti–Cl 3.29 Å", "log10_prefactor": 12.4}, {"step": "TiCl2* → TiCl* + Cl*", "times": "2/3", "rev-vdW-DF2": [0.85, 1.15, 0.5, 2.7, 4.2], "r²SCAN+rVV10": [0.92, 1.27, -0.7, 1.6, 3.3], "optB88-vdW": [0.84, 1.16, 0.4, 2.6, 4.1], "RPBE": [0.79, 1.19, 0.1, 2.3, 3.9], "bonds_at_the_saddle": "Ti–Cl 3.40 Å", "log10_prefactor": 12.8}, {"step": "SiCl2* → SiCl* + Cl*", "times": "2", "rev-vdW-DF2": [-0.21, 0.01, 12.2, 12.3, 12.3], "r²SCAN+rVV10": [-0.21, 0.02, 12.1, 12.2, 12.2], "optB88-vdW": [-0.27, 0.01, 12.3, 12.3, 12.4], "RPBE": [-0.42, 0.01, 12.3, 12.3, 12.3], "bonds_at_the_saddle": "Si–Cl 2.56 Å", "log10_prefactor": 12.4}, {"step": "H2(g) → H2*", "times": "3", "rev-vdW-DF2": [-0.39, 0.0, 5.8, 5.7, 5.7], "r²SCAN+rVV10": [-0.43, 0.0, 5.8, 5.7, 5.7], "optB88-vdW": [-0.38, 0.0, 5.8, 5.7, 5.7], "RPBE": [-0.17, 0.0, 5.8, 5.7, 5.7]}, {"step": "SiCl* → Cl* + Si*", "times": "2", "rev-vdW-DF2": [-1.02, 0.01, 12.1, 12.1, 12.1], "r²SCAN+rVV10": [-0.97, 0.02, 12.0, 12.0, 12.0], "optB88-vdW": [-1.07, 0.01, 12.1, 12.1, 12.1], "RPBE": [-0.91, 0.02, 12.0, 12.0, 12.1], "bonds_at_the_saddle": "Si–Cl 2.11 Å", "log10_prefactor": 12.2}, {"step": "TiCl* → Ti* + Cl*", "times": "2/3", "rev-vdW-DF2": [0.63, 0.82, 3.6, 5.2, 6.2], "r²SCAN+rVV10": [0.68, 0.88, 3.0, 4.7, 5.8], "optB88-vdW": [0.6, 0.81, 3.7, 5.2, 6.3], "RPBE": [0.62, 0.87, 3.2, 4.8, 5.9], "bonds_at_the_saddle": "Ti–Cl 5.00 Å", "log10_prefactor": 12.4}, {"step": "H2* → 2 H*", "times": "3", "rev-vdW-DF2": [-0.09, 0.43, 8.0, 8.7, 9.1], "r²SCAN+rVV10": [-0.08, 0.42, 8.2, 8.8, 9.2], "optB88-vdW": [-0.07, 0.51, 7.2, 8.0, 8.5], "RPBE": [-0.02, 0.48, 7.6, 8.3, 8.8], "bonds_at_the_saddle": "H–H 1.12 Å", "log10_prefactor": 12.5}, {"step": "Cl* + H* → HCl(g)", "times": "6", "values": "as above"}, {"step": "Ti* → Ti(s)", "times": "2/3", "values": "as above"}, {"step": "1/2 Ti(s) + Si* → 1/2 TiSi2(s)", "times": "4/3", "values": "as above"}]}]}, "competing_reactions": {"fastest_steps_of_each_reactant_and_ligand": {"Ti(N(CH3)2)2Cl2*": [{"step": "Ti(N(CH3)2)2Cl2* → Ti(N(CH3)2)2Cl* + Cl*", "values": "as above"}, {"step": "Ti(N(CH3)2)2Cl2* → Ti(N(CH3)2)Cl2* + N(CH3)2*", "values": "as above"}, {"step": "Ti(N(CH3)2)2Cl2* → Ti(CH3NCH2)(N(CH3)2)Cl2* + H*", "rev-vdW-DF2": [-0.11, 0.97, 5.2, 6.7, 7.8], "r²SCAN+rVV10": [-0.05, 1.14, 3.3, 5.2, 6.5], "optB88-vdW": [-0.08, 1.02, 4.6, 6.2, 7.4], "RPBE": [0.04, 1.02, 4.7, 6.3, 7.4], "bonds_at_the_saddle": "C–H 2.03 Å", "log10_prefactor": 15.2}, {"step": "Ti(N(CH3)2)2Cl2* → Ti(N(CH3)2)2Cl2(g)", "rev-vdW-DF2": [3.3, 3.3, -12.9, -6.9, -2.7], "r²SCAN+rVV10": [3.55, 3.55, -15.6, -9.2, -4.7], "optB88-vdW": [3.34, 3.34, -13.3, -7.3, -3.0], "RPBE": [0.91, 0.91, 12.6, 13.1, 13.1], "log10_prefactor": 22.1}], "SiHCl3*": [{"step": "SiHCl3* → SiCl3* + H*", "values": "as above"}, {"step": "SiHCl3* → SiHCl2* + Cl*", "rev-vdW-DF2": [-2.17, 0.18, 11.0, 11.3, 11.6], "r²SCAN+rVV10": [-2.09, 0.22, 10.6, 11.0, 11.3], "optB88-vdW": [-2.15, 0.2, 10.8, 11.1, 11.4], "RPBE": [-1.89, 0.23, 10.4, 10.8, 11.1], "bonds_at_the_saddle": "Cl–Si 2.17 Å", "log10_prefactor": 12.9}, {"step": "SiHCl3* → SiHCl3(g)", "rev-vdW-DF2": [0.97, 0.97, 6.6, 8.2, 9.3], "r²SCAN+rVV10": [1.0, 1.0, 6.3, 7.9, 9.1], "optB88-vdW": [1.03, 1.03, 5.9, 7.7, 8.9], "RPBE": [0.01, 0.01, 13.0, 13.1, 13.1], "log10_prefactor": 16.7}], "H2*": [{"step": "H2* → H2(g)", "values": "as above"}, {"step": "H2* → 2 H*", "values": "as above"}, {"step": "H2* + Cl* → Cl* + 2 H*", "note": "No minimum was found for HCl*, whose pieces stand for it.", "rev-vdW-DF2": [-0.09, 1.54, -4.0, -1.3, 0.6], "r²SCAN+rVV10": [-0.08, 1.61, -4.7, -1.9, 0.0], "optB88-vdW": [-0.07, 1.62, -4.9, -2.0, -0.1], "RPBE": [-0.02, 1.58, -4.4, -1.7, 0.3], "bonds_at_the_saddle": "H–H 1.48 Å, H–Cl 1.40 Å", "log10_prefactor": 12.2}], "N(CH3)2*": [{"step": "N(CH3)2* → CH3NCH2* + H*", "values": "as above"}]}, "the_precursor_alone": {"about": "One dose and purge of the precursor on the clean face at 400 °C, in rev-vdW-DF2's simulation.", "gases_given_off_less_taken_up_per_nm2": {"H2(g)": 7.2, "CH3NCH2(g)": 5.1, "Ti(N(CH3)2)2Cl2(g)": -4.7, "HCN(g)": 1.8, "TiCl4(g)": 0.43, "HN(CH3)2(g)": 0.076, "HCl(g)": 0.024}, "left_on_each_nm2": {"TiCl3*": 2.4, "SiN(CH3)2*": 2.3, "Si*": 1.1, "C2*": 0.98, "TiCl2*": 0.27, "N*": 0.091}, "one_of_its_routes": "1/3 TiSi2(s) + Ti(N(CH3)2)2Cl2(g) → 2/3 TiSi(s) + 2/3 TiCl3* + 2 CH3NCH2(g) + H2(g)", "steps": [{"step": "Ti(N(CH3)2)2Cl2(g) → Ti(N(CH3)2)2Cl2*", "values": "as above"}, {"step": "Ti(N(CH3)2)2Cl2* → Ti(N(CH3)2)2Cl* + Cl*", "times": "1/3", "values": "as above"}, {"step": "Ti(N(CH3)2)2Cl2* → Ti(N(CH3)2)Cl2* + N(CH3)2*", "times": "2/3", "values": "as above"}, {"step": "Ti(N(CH3)2)2Cl* → Ti(N(CH3)2)2* + Cl*", "times": "1/3", "values": "as above"}, {"step": "Ti(N(CH3)2)2* → Ti(CH3NCH2)(N(CH3)2)* + H*", "times": "1/3", "values": "as above"}, {"step": "Ti(CH3NCH2)(N(CH3)2)* → Ti(N(CH3)2)* + CH3NCH2*", "times": "1/3", "values": "as above"}, {"step": "Ti(N(CH3)2)Cl2* → TiCl2* + N(CH3)2*", "times": "2/3", "values": "as above"}, {"step": "Ti(N(CH3)2)* → Ti(CH3NCH2)* + H*", "times": "1/3", "values": "as above"}, {"step": "Ti(CH3NCH2)* → Ti* + CH3NCH2*", "times": "1/3", "values": "as above"}, {"step": "N(CH3)2* → CH3NCH2* + H*", "times": "4/3", "values": "as above"}, {"step": "CH3NCH2* → CH3NCH2(g)", "times": "2", "values": "as above"}, {"step": "TiCl2* + Cl* → TiCl3*", "times": "2/3", "values": "as above"}, {"step": "2 H* → H2*", "values": "as above"}, {"step": "H2* → H2(g)", "values": "as above"}, {"step": "Ti* → Ti(s)", "times": "1/3", "values": "as above"}, {"step": "TiSi2(s) → TiSi(s) + Si*", "times": "2/3", "reaction_energy_eV": {"rev-vdW-DF2": -0.51, "r²SCAN+rVV10": -0.6, "optB88-vdW": -0.61, "RPBE": -0.53}}, {"step": "1/2 Ti(s) + Si* → 1/2 TiSi2(s)", "times": "2/3", "values": "as above"}]}, "by_thermodynamics": {"about": "Each reactant's most favourable overall reaction by itself or with the film, whatever its rate, among the calculated solids and this network's gases, by rev-vdW-DF2's free energy at 300 °C.", "Ti(N(CH3)2)2Cl2": {"reaction": "11/6 TiSi2(s) + Ti(N(CH3)2)2Cl2(g) → 11/3 SiC(s) + 1/3 TiC(s) + 2 TiN(s) + 1/2 TiCl4(g) + 6 H2(g)", "electronic energy, and free energy at 200, 300 and 400 °C with each gas at 1 bar, in eV": {"rev-vdW-DF2": [-4.0, -7.86, -8.39, -8.93], "r²SCAN+rVV10": [-4.29, -8.15, -8.68, -9.22], "optB88-vdW": [-4.66, -8.53, -9.05, -9.59], "RPBE": [-1.67, -5.54, -6.07, -6.61]}, "agreement": "The functionals agree on the sign at 300 °C, where they differ by up to 2.98 eV, or 37% of its mean size."}, "SiHCl3": {"reaction": "3/4 TiSi2(s) + SiHCl3(g) → 5/2 Si(s) + 3/4 TiCl4(g) + 1/2 H2(g)", "electronic energy, and free energy at 200, 300 and 400 °C with each gas at 1 bar, in eV": {"rev-vdW-DF2": [-0.21, -0.34, -0.36, -0.38], "r²SCAN+rVV10": [-0.17, -0.3, -0.32, -0.34], "optB88-vdW": [-0.52, -0.65, -0.67, -0.7], "RPBE": [-0.19, -0.32, -0.34, -0.36]}, "agreement": "The functionals agree on the sign at 300 °C, where they differ by up to 0.35 eV, or 83% of its mean size."}, "H2": "none"}, "decomposition_in_the_gas": {"method": "Single points in Gaussian bases in our DFT code, on PBE0-D3(BJ) structures, for the single steps that a search with the learned potential OrbMol-v2 found likeliest. Saddles have transition-state theory's rates, and bonds that break without one a ceiling, from rejoining at every collision. The rates are for 10 Pa of the vapour in 100 Pa of N2, and are forward ones alone, so less is lost where the products rejoin. Surfaces, chains and routes of several steps aren't counted, and can be far faster. Against 5 measured rates of silanes' and aluminium alkyls' eliminations at high pressure, the rates were off by a mean factor of 18.1 in ωB97M-V, 19.8 in PBE0-D3(BJ) and 86.0 in r²SCAN-D4. As free-energy barriers, in ωB97M-V, 8 differences between them of over 0.2 eV (0.68 on average) were 29% off, and 100% had the right sign. So ωB97M-V missed our pass mark (tenfold, with differences under 50% off and 85% right in sign). No transition metal's rate was checked, nor the slowing at low pressure. These rates aren't in the simulation.", "Ti(N(CH3)2)2Cl2": {"fastest_at_400_°C": "Ti(N(CH3)2)2Cl2 → Ti(CH3NCH2)Cl2 + HN(CH3)2", "log10 of the calculated channels' forward rate per second at 200, 300 and 400 °C": {"ωB97M-V": [-5.5, -2.4, -0.1], "PBE0-D3(BJ)": [-4.7, -1.2, 0.9], "r²SCAN-D4": [-6.1, -1.7, 0.5], "ωB97M(2)": [-5.4, -2.3, -0.1], "CCSD(T)": [-5.7, -2.2, 0.0]}}, "SiHCl3": {"fastest_at_400_°C": "SiHCl3 → SiCl2 + HCl", "log10 of the calculated channels' forward rate per second at 200, 300 and 400 °C": {"ωB97M-V": [-18.0, -12.5, -8.6], "PBE0-D3(BJ)": [-16.2, -11.0, -7.4], "r²SCAN-D4": [-15.6, -10.5, -7.0], "ωB97M(2)": [-18.8, -13.1, -9.2], "CCSD(T)": [-18.4, -12.8, -8.9]}}, "H2": {"fastest_at_400_°C": "H2 → 2 H", "log10 of a ceiling on the calculated channels' forward rate per second at 200, 300 and 400 °C": {"ωB97M-V": [-39.8, -31.6, -25.8], "PBE0-D3(BJ)": [-38.0, -30.1, -24.5], "r²SCAN-D4": [-39.4, -31.3, -25.6], "ωB97M(2)": [-39.8, -31.6, -25.8], "CCSD(T)": [-40.2, -31.9, -26.1]}}}}, "simulated_growth": {"about": "Simulated every 25 °C. Growth is the metal's atoms a nm² in the last cycle, and counts from 0.15. It's unlimited, as in chemical vapour deposition, if it's over 30 or if a dose of the precursor by itself still deposits over a quarter as much after 200 to 1,900 s of it, on the shared steps, which lack any traps or routes that this cycle's add. That deposit may then still be changing, by tenfold or more. What one reactant deposits otherwise is named at about that share, and etching is a net loss of the metal. Such rates assume an endless supply of gas. Self-limited growth needn't be saturated, since the cycle may clear the residues that stop a reactant by itself. A window is where growth is self-limited, the metal's share of the deposit is within 9 at.% of the film's, the precursor doesn't go on depositing with its residues, and no foreign solid is named. One is named only if it's favoured at the end of every dose (in unlimited growth, of the precursor's), among the elements and the incomplete set of compounds, nearly all binary, that were calculated. The face also has to hold over one atom a nm² of each of its foreign elements, even if only in whole ligands, so a solid may be favoured within a window too. Of several, the one that gains most for each of its atoms is named, though another may be more stable. All four functionals put every checked deposition from a halide, a carbonyl or RuO4 too far uphill, by about half of its enthalpy's mean size, so a lack of growth, or etching, may be false even where they agree.", "doubt": "Any metal from the precursor by itself grows at this compound face's rates, though it would soon cover the face, so such growth may be false. The precursor's carbon has no sink in the model's main runs, so any that stays shuts the face, and limits the growth by assumption. A lack of deposition by the precursor alone, or a window's upper end, is therefore no sign that it's stable. In the other limit, if its carbon can also become graphite with no barrier, which may be too easy, the precursor alone first goes on depositing at 500 °C in rev-vdW-DF2. Only bare C atoms and chains become graphite, so any other fragments can jam the face, and delay that by over 100 K. Up to 400 °C the film is etched as TiCl4 in only some functionals (350 to 400 °C in rev-vdW-DF2; 325 to 400 °C in optB88-vdW), so that may be their error.", "rev-vdW-DF2": {"outcomes": {"50 °C": "no growth of TiSi2, with solid TiC favoured", "75 °C": "no growth of TiSi2, with solid TiN favoured", "100 °C": "no growth of TiSi2, with solid Si3N4 favoured", "125 to 325 °C": "no growth of TiSi2", "350 to 425 °C": "etching, with solid TiN favoured", "450 °C": "etching, with solid TiN favoured; a dose converts or removes nearly all of the main solid within reach, so the amounts may depend on that assumed depth", "475 °C": "etching, with solid Si3N4 favoured; a dose converts or removes nearly all of the main solid within reach, so the amounts may depend on that assumed depth", "500 °C": "etching, with solid Si3N4 favoured; a dose converts or removes nearly all of the main solid within reach, so the amounts may depend on that assumed depth; the precursor by itself deposits more if its residues can form TiC", "525 to 650 °C": "etching, with solid C favoured; a dose converts or removes nearly all of the main solid within reach, so the amounts may depend on that assumed depth; the precursor by itself deposits more if its residues can form TiC"}, "°C": [100, 150, 200, 250, 300, 350, 400], "Ti in a cycle": [0, 0, 0, 0, 0, -0.21, -1.3], "Si in a cycle": [0, 0, 0, 0, 0, -0.43, -2.6], "Ti from the precursor alone, with no sink for its carbon": [0, 0, 0, 0.0061, 0.013, 0, 0], "Ti from the precursor alone, if its residues can form solids, and its carbon graphite, with no barrier": [0, 0, 0, 0.0068, 0.027, 0, 0], "still_changing_in_the_last_cycle": "50 °C", "C left in broken ligands by its first dose": [4.6, 4.8, 7.0, 8.0, 8.1, 7.0, 6.6], "at_325_°C_where_the_cycles_give_no_growth": {"left_on_each_nm2": {"Si*": 10, "TiCl3*": 2.3, "N*": 0.98, "Cl*": 0.68}, "most_limiting_step": "Ti(CH3NCH2)(N(CH3)2)* → Ti(N(CH3)2)* + CH3NCH2*, in the dose and purge of Ti(N(CH3)2)2Cl2. Its barrier on the bare face is 1.59 eV. Made ten times faster both ways, it raises the growth a few cycles later from 0.0015 to 0.039, the most of 10 tried that pile up no residue. Over the last 20 of 200 more cycles the mean growth is 0.043 with that haste, and 0.0029 without."}}, "r²SCAN+rVV10": {"outcomes": {"50 to 75 °C": "no growth of TiSi2, with solid SiC favoured", "100 to 125 °C": "no growth of TiSi2, with solid TiN favoured", "150 °C": "no growth of TiSi2, with solid SiC favoured", "175 to 300 °C": "no growth of TiSi2", "325 to 400 °C": "no growth of TiSi2, with solid Si3N4 favoured", "425 to 475 °C": "self-limited growth, with solid Si3N4 favoured", "500 to 550 °C": "self-limited growth, with solid TiN favoured", "575 °C": "self-limited growth, with solid TiN favoured; the precursor by itself deposits more if its residues can form TiC", "600 to 625 °C": "etching, with solid TiN favoured; the precursor by itself deposits more if its residues can form TiC", "650 °C": "etching, with solid Si3N4 favoured; a dose converts or removes nearly all of the main solid within reach, so the amounts may depend on that assumed depth; the precursor by itself deposits more if its residues can form TiC"}, "°C": [100, 150, 200, 250, 300, 350, 400], "Ti in a cycle": [0, 0, 0, 0, 0, 0.019, 0.11], "Si in a cycle": [0, 0, 0, 0, 0.0056, 0.037, 0.22], "Ti from the precursor alone, with no sink for its carbon": [0, 0, 0, 0, 0, 0.029, 0.007], "Ti from the precursor alone, if its residues can form solids, and its carbon graphite, with no barrier": [0, 0, 0, 0, 0, 0.024, 0.08], "still_changing_in_the_last_cycle": "150 and 425 to 450 °C", "C left in broken ligands by its first dose": [4.7, 4.7, 5.2, 7.2, 7.9, 8.0, 7.6], "at_400_°C_where_the_cycles_give_no_growth": {"left_on_each_nm2": {"Si*": 13, "N*": 7.7, "TiCl3*": 1.1, "TiCl2*": 0.25}, "most_limiting_step": "The face is still slowly filling with N, of which the doses remove less than they bring."}}, "optB88-vdW": {"outcomes": {"50 to 100 °C": "no growth of TiSi2, with solid SiC favoured", "125 to 275 °C": "no growth of TiSi2", "300 °C": "no growth of TiSi2; a dose converts or removes nearly all of the main solid within reach, so the amounts may depend on that assumed depth", "325 °C": "etching, with solid TiN favoured", "350 °C": "etching; a dose converts or removes nearly all of the main solid within reach, so the amounts may depend on that assumed depth", "375 °C": "etching, with solid TiN favoured; a dose converts or removes nearly all of the main solid within reach, so the amounts may depend on that assumed depth", "400 to 525 °C": "etching, with solid Si3N4 favoured; a dose converts or removes nearly all of the main solid within reach, so the amounts may depend on that assumed depth", "550 °C": "etching, with solid Si3N4 favoured; a dose converts or removes nearly all of the main solid within reach, so the amounts may depend on that assumed depth; the precursor by itself deposits more if its residues can form Ti2N", "575 to 600 °C": "etching, with solid C favoured; a dose converts or removes nearly all of the main solid within reach, so the amounts may depend on that assumed depth; the precursor by itself deposits more if its residues can form Ti2N", "625 to 650 °C": "etching, with solid C favoured; a dose converts or removes nearly all of the main solid within reach, so the amounts may depend on that assumed depth; the precursor by itself deposits more if its residues can form TiC"}, "°C": [100, 150, 200, 250, 300, 350, 400], "Ti in a cycle": [0, 0, 0, 0, -0.029, -2.5, -5.0], "Si in a cycle": [-0.011, 0, 0, 0, -0.058, -5.0, -10], "Ti from the precursor alone, with no sink for its carbon": [0, 0, 0, 0, 0.029, 0, 0], "the same if its residues can form solids": [0, 0, 0, 0, 0.024, 0.081, 0.0056], "Ti from the precursor alone, if its residues can form solids, and its carbon graphite, with no barrier": [0, 0, 0, 0, 0.021, 0.051, 0.0056], "where_the_film_loses_almost_only_Si,_which_can't_last": "75 to 125 °C", "C left in broken ligands by its first dose": [4.5, 4.8, 7.7, 7.5, 7.5, 7.1, 5.7], "at_300_°C_where_the_cycles_give_no_growth": {"left_on_each_nm2": {"Si*": 6.7, "TiCl3*": 2.3, "SiCl2*": 2.1, "Cl*": 0.88}}}, "RPBE": {"outcomes": {"50 to 75 °C": "no growth of TiSi2", "100 to 125 °C": "no growth of TiSi2, with solid TiN favoured", "150 to 650 °C": "no growth of TiSi2"}, "°C": [100, 150, 200, 250, 300, 350, 400], "Ti in a cycle": [0, 0, 0, 0, 0.025, 0.064, 0.12], "Si in a cycle": [0.011, 0, 0, 0, 0.05, 0.13, 0.23], "Ti from the precursor alone, with no sink for its carbon": [0, 0, 0, 0, 0, 0.013, 0.0064], "Ti from the precursor alone, if its residues can form solids, and its carbon graphite, with no barrier": [0, 0, 0, 0, 0, 0.013, 0.0066], "still_changing_in_the_last_cycle": "125 and 225 °C", "C left in broken ligands by its first dose": [1.5, 1.4, 1.2, 1.1, 0.97, 0.81, 0.41], "at_400_°C_where_the_cycles_give_no_growth": {"left_on_each_nm2": {"Si*": 14, "Cl*": 0.54, "N*": 0.42}, "most_limiting_step": "None was confirmed. Making Cl* + H* → HCl(g) ten times faster both ways raises the growth a few cycles later from 0.11 to 0.21, the most of 29 tried that pile up no residue, but that gain fades. Over the last 20 of 200 more cycles the mean growth is 0.077 with that haste, and 0.085 without. No other step was followed so long."}}, "rev-vdW-DF2, if every adsorbate crowds every other": {"50 to 100 °C": "no growth of TiSi2, with solid TiN favoured", "125 °C": "no growth of TiSi2, with solid TiC favoured", "150 to 175 °C": "no growth of TiSi2, with solid SiC favoured", "200 to 250 °C": "no growth of TiSi2, with solid Si3N4 favoured", "275 to 300 °C": "no growth of TiSi2", "325 to 400 °C": "no growth of TiSi2, with solid Si3N4 favoured", "425 °C": "self-limited growth, with solid TiN favoured", "450 to 500 °C": "self-limited growth", "525 °C": "self-limited growth, with solid C favoured; a dose converts or removes nearly all of the main solid within reach, so the amounts may depend on that assumed depth", "550 to 650 °C": "self-limited growth; a dose converts or removes nearly all of the main solid within reach, so the amounts may depend on that assumed depth"}, "rev-vdW-DF2, if a metal atom can join or leave the film with one halogen, as at a kink": {"50 °C": "no growth of TiSi2, with solid TiC favoured", "75 °C": "no growth of TiSi2, with solid TiN favoured", "100 °C": "no growth of TiSi2, with solid Si3N4 favoured", "125 to 275 °C": "no growth of TiSi2", "300 °C": "no growth of TiSi2, with solid Si3N4 favoured", "325 to 350 °C": "etching, with solid Si3N4 favoured", "375 to 400 °C": "etching, with solid TiN favoured", "425 °C": "etching, with solid Si3N4 favoured; a dose converts or removes nearly all of the main solid within reach, so the amounts may depend on that assumed depth", "450 to 475 °C": "etching, with solid Si3N4 favoured; a dose converts or removes nearly all of the main solid within reach, so the amounts may depend on that assumed depth; the precursor by itself deposits more if its residues can form TiC", "500 to 650 °C": "etching, with solid C favoured; a dose converts or removes nearly all of the main solid within reach, so the amounts may depend on that assumed depth; the precursor by itself deposits more if its residues can form TiC"}}, "one_simulated_cycle": {"about": "Cycle 100 of rev-vdW-DF2's simulation at 400 °C, on each nm². Only the largest amounts are given.", "doses": [{"dose": "Ti(N(CH3)2)2Cl2", "gases_given_off_less_taken_up": {"H2(g)": 2.6, "Ti(N(CH3)2)2Cl2(g)": -2.1, "CH3NCH2(g)": 1.4, "HCN(g)": 0.68, "TiCl4(g)": 0.36, "HCl(g)": 0.01, "HN(CH3)2(g)": 0.0061}, "left_after_its_purge": {"Si*": 3.8, "N*": 3.1, "SiN(CH3)2*": 2.1, "TiCl3*": 2.0, "C2*": 0.4, "TiCl2*": 0.26}, "change_in_solids": {"TiSi(s)": 0.68, "TiSi2(s)": 0.062}}, {"dose": "SiHCl3", "gases_given_off_less_taken_up": {"SiCl2(g)": 87, "SiHCl3(g)": -84, "HCl(g)": 62, "H2(g)": 14, "TiCl4(g)": 3.1, "CH3NCH2(g)": 1.2, "HCN(g)": 0.79}, "left_after_its_purge": {"SiCl2*": 3.2, "N*": 3.1, "Si*": 2.9, "Cl*": 1.5, "TiCl3*": 1.1, "C2*": 0.8}, "change_in_solids": {"TiSi2(s)": -0.93, "TiSi(s)": -0.79, "Ti5Si4(s)": -0.029}}, {"dose": "H2", "gases_given_off_less_taken_up": {"HCl(g)": 7.3, "H2(g)": -6.8, "CH4(g)": 1.5, "C2H4(g)": 0.055, "NH3(g)": 0.034, "HCN(g)": 0.022}, "left_after_its_purge": {"Si*": 6.8, "N*": 3.1, "TiCl3*": 1.0, "TiCl2*": 0.37, "Cl*": 0.14}, "change_in_solids": {"TiSi2(s)": -0.45, "TiSi(s)": 0.12}}], "atoms_still_piling_up_in_each_cycle": {"N": 0.0079}}, "simulated_window_up_to_400_°C": {"rev-vdW-DF2": "none", "r²SCAN+rVV10": "none", "optB88-vdW": "none", "RPBE": "none", "agreement": "No functional has one.", "rev-vdW-DF2, if every adsorbate crowds every other": "none", "rev-vdW-DF2, if the steps whose tops weren't found have no barrier": "none", "rev-vdW-DF2, if a metal atom can join or leave the film with one halogen, as at a kink": "none"}}